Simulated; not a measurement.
{"film": "amorphous In–Ga–Zn oxide (In:Ga:Zn = 4:2:3)", "defect": "one added H", "method": "Plane-wave PAW DFT in VASP 6.6.1, with the potentials In_d, Ga_d_GW, Zn, O and H, at 450 eV, in a periodic amorphous cell of about 72 metal atoms, made self-consistent at the one k-point (¼, ¼, ¼). Each run begins with a rough one in PBEsol, which in a charged cell gives a BRMIX warning, as it starts from neutral atoms. Every run is a single point at a structure that r²SCAN relaxed in our DFT code, in a cell that a learned potential had quenched. A defect's structure is a minimum from a search about one site. It needn't be the lowest there, nor its charge the stable one. The cell has one defect for about 100 O, and a uniform background cancels any charge. Its O are matched to the perfect film's by the least movement, which also names any vacant site, and a distance from the defect is from the nearest of that site and its H. r²SCAN and LAK are meta-GGAs, and HSE06 is a screened hybrid. A shift is a core electron's binding energy, as XPS sees it, less its element's mean in the perfect cell. An initial-state shift has no hole, and is that of the depth of r²SCAN's 1s level, for the metals too. A shift with the hole comes from the cost in total energy of taking an electron from one atom's O 1s, In 3d, Ga 2p or Zn 2p shell and out of the cell, while the valence electrons relax, without spin, and the atoms and the other core electrons are held. That cost less the 1s level's depth is set against its mean over eight O, or two atoms of that metal, drawn at random from the perfect cell, and the difference is added to the initial-state shift. A defect's cell is aligned with the perfect one on the levels of the half of the atoms that lie furthest from the defect. The atoms described are any hydroxyl's O, the nearest metal to any H on metal and, where electrons are trapped, the nearby metal or pair of metals whose spheres gain most s electrons in r²SCAN. Beside an H, those must also match the metals that hold the electrons in our DFT code. If that leaves no O or no metal, the most changed one is added, which is that within 4 Å whose 1s level the defect moves most, up or down. In, Ga and Zn count as bonded to O within 2.65, 2.35 and 2.5 Å, and to H within 2.45, 2.2 and 2.25, and H to O within 1.3.", "film's_making": "The film is modelled by 6 cubic, periodic and stoichiometric cells of 168 atoms, with no surface and no hydrogen of their own. A learned potential cooled each from a melt, at 10 K/ps from 1,900 to 700 K, at no pressure. 2 more of this film's cells were dropped for beginning to crystallise. r²SCAN relaxed the cells to zero pressure, though a cube keeps a shear stress of about 1 GPa, and aged them: it put a vacancy (neutral, and +2) or a proton at each O, or a hydride beside each metal atom, relaxed, undid that and relaxed again, and kept any form that was over 0.04 eV lower with no O–O or metal–metal bond. A wider search can still find lower ones. A sputtered or ALD film isn't made so, and its structure may differ.", "known_errors": "An initial-state shift can have the wrong sign beside a defect: in our first 450 or so defects, r²SCAN's hole added 0.4 to 1.0 eV at a hydroxyl, and took 0.3 to 1.0 eV from a metal with trapped electrons, 0.2 ± 0.1 from a hydride's metal and 0.1 ± 0.2 from an O beside a vacancy. Beside a charged defect that was alone, with no free carriers, the shifts would be roughly 0.2 eV higher for each positive charge and lower for each negative one, which can be 100% of them, and that isn't added. The few drawn atoms leave the zero of the shifts with a hole unsure by about 0.04 eV, or 8% of a shift of 0.5 eV. In five defects' cells, a cutoff of 600 eV or four k-points moved r²SCAN's shifts by at most 0.01 eV, or 2% of their mean size. Between gases, such shifts were within about 5% of those of PySCF with all electrons, though each metal had only two or three gases. No larger cell was tried, and no second code has repeated a film.", "lab_check": "Against hydroxyls' measured O 1s shifts in eight crystalline hydroxides and oxyhydroxides, r²SCAN's were 14% (0.16 eV) off on average, mostly too small, which passes our bar of 25%. LAK's and HSE06's were 12% off. In amorphous InGaZnO₄, ZnGa₂O₄ and ZnAl₂O₄, seven separations of O 1s from a metal's line, less the same in that metal's own oxide, were 92% (0.23 eV) off in r²SCAN, which misses that bar, though the sources themselves scatter by 0.1 to 0.3 eV. The shifts of metal–metal bonds in GaSe and InSe had the right sign and were 33% too small, but are too few for a test. No shift at a vacancy or a hydride was checked.", "series": "XPS shifts: added H atoms in amorphous In–Ga–Zn oxide (In:Ga:Zn = 4:2:3)", "cell": {"name": "cell 2, site 107", "atoms_with_no_defect": "In32 Ga16 Zn24 O96", "side_Å": 12.93, "film's_density_g/cm³": 6.04}, "charge": "−1", "hydrogen_is": "a hydroxyl", "atoms_within_4_Å_of_the_defect_or_described_below,_by_their_numbers_in_this_cell,_xyz_in_Å": "H 168: 0.00 0.00 0.00; O 110: 0.56 -0.33 -0.72; O 117: -1.57 -0.25 1.73; O 152: -0.05 2.43 -0.62; Zn 59: 0.70 2.19 1.09; O 150: -1.45 -2.00 -0.64; In 24: -0.93 -0.91 -2.42; In 18: 0.75 -2.60 -0.45; O 115: 2.38 1.39 0.39; In 17: 1.65 1.37 -1.89; Ga 34: -1.76 2.22 -1.21; Zn 56: -0.66 -1.70 2.62; Ga 42: 3.08 -0.27 0.84; O 97: -1.49 1.08 -2.67; In 25: -3.09 -0.94 0.49; O 138: -3.06 1.36 -0.30; O 126: 0.65 -2.90 1.67; O 103: 2.31 -0.76 2.44; O 118: 0.69 -2.19 -2.58; O 160: 0.03 1.92 2.87; O 107: 2.95 -1.83 -0.21; Ga 46: -1.56 0.94 3.15; In 15: 1.27 0.28 -4.85", "about_this_form": ["In r²SCAN this form's highest filled level lies over the conduction edge or within 0.3 eV of it, so in a larger cell the band may take its electrons.", "Its H is bonded as at charge +1, and metals nearby trap the two further electrons. Except in Ga-rich films with no In, such forms nearly always lie over their site's form at +1 in HSE06, even with the Fermi level at the conduction edge."], "atoms": [{"line": "O 1s of atom 110", "is": "a hydroxyl's O", "neighbours_(and_how_many_O_each_metal_has)": "In at 2.30 Å (6 O), In at 2.33 Å (5 O), In at 2.33 Å (5 O); H at 0.971 Å", "from_the_defect_Å": 0.97, "in_the_perfect_film": "In at 2.04 Å (5 O), In at 2.07 Å (5 O), In at 2.12 Å (5 O)", "moved_from_there_Å": 2.56, "initial-state_shift_in_r²SCAN_eV": 0.55, "of_which_the_change_from_the_perfect_film_eV": 0.8, "shift_with_the_hole_eV": {"r²SCAN": 1.03, "LAK": 1.15, "HSE06": 1.03}}, {"line": "In 3d of atom 15", "is": "a metal with a share of the trapped electrons", "neighbours": "O at 2.17, 2.20, 2.26 and 2.28 Å; nearest metal In at 3.18 Å", "from_the_defect_Å": 5.02, "in_the_perfect_film": "O at 2.07, 2.10, 2.14, 2.18 and 2.23 Å; nearest metal Ga at 3.13 Å", "moved_from_there_Å": 0.32, "s_electrons_gained_in_r²SCAN": 0.12, "initial-state_shift_in_r²SCAN_eV": 0.28, "of_which_the_change_from_the_perfect_film_eV": 0.28, "shift_with_the_hole_eV": {"r²SCAN": -0.36, "LAK": -0.37, "HSE06": -0.4}}, {"line": "In 3d of atom 17", "is": "a metal with a share of the trapped electrons", "neighbours": "O at 2.20, 2.21, 2.33, 2.37 and 2.39 Å; nearest metal In at 3.18 Å", "from_the_defect_Å": 2.86, "in_the_perfect_film": "O at 2.04, 2.11, 2.13, 2.18 and 2.19 Å; nearest metal Zn at 3.07 Å", "moved_from_there_Å": 0.3, "s_electrons_gained_in_r²SCAN": 0.08, "initial-state_shift_in_r²SCAN_eV": 0.51, "of_which_the_change_from_the_perfect_film_eV": 0.39, "shift_with_the_hole_eV": {"r²SCAN": -0.14, "LAK": -0.14, "HSE06": -0.18}}], "other_atoms_within_4_Å": {"columns": "the atom (and its neighbours), its distance from the defect in Å, its initial-state shift in r²SCAN, and the change in that from the perfect film, in eV", "rows": ["O 117 (InGaZn) 2.35 0.05 0.26", "O 152 (InGa2Zn, was InGaZn) 2.51 0.19 0.15", "Zn 59 (4 O) 2.54 0.22 -0.09", "O 150 (In4) 2.56 -0.26 -0.26", "In 24 (5 O) 2.75 0.06 0.16", "In 18 (6 O, was 5 O) 2.75 0.38 -0.25", "O 115 (In2GaZn) 2.78 0.21 -0.26", "Ga 34 (4 O) 3.08 0.13 0.11", "Zn 56 (4 O) 3.19 0.03 0.09", "Ga 42 (4 O) 3.21 0.28 -0.02", "O 97 (InGa2) 3.25 0.48 0.25", "In 25 (6 O) 3.27 0.11 0.09", "O 138 (In2Ga, was In3Ga) 3.36 0.06 0.09", "O 126 (In2GaZn) 3.41 0.45 -0.20", "O 103 (InGa2) 3.44 0.29 -0.12", "O 118 (In2Ga) 3.45 -0.30 -0.01", "O 160 (InGa2Zn) 3.46 0.66 -0.04", "O 107 (InGaZn2) 3.48 0.66 -0.17", "Ga 46 (5 O) 3.64 0.21 0.11"]}, "initial-state_shifts_in_r²SCAN_of_the_cell's_95_O_other_than_a_hydroxyl's": {"mean_change_from_the_perfect_film_of_the_11_within_4_Å_eV": -0.03, "greatest_eV": {"here": 0.76, "at_the_same_sites_in_the_perfect_film": 0.83}, "number_over_+0.8_eV": {"here": 0, "at_the_same_sites_in_the_perfect_film": 1}}, "rough_addition_to_the_shifts_beside_the_defect_if_it_were_alone,_with_no_background_or_free_carriers,_as_a_point_charge_in_the_film's_calculated_static_permittivity_eV": -0.2, "mean_seconds_for_one_hole_on_16_vCPUs,_with_the_last_two_starting_from_r²SCAN's_orbitals": {"the start in PBEsol": 217, "r²SCAN": 365, "LAK": 566, "HSE06": 2571}, "run_times": ["r²SCAN ground state, with core levels and field gradients, in VASP, 2 runs (168 to 169 atoms): 508 to 703 s each on 16 vCPUs (AMD EPYC, Intel Xeon).", "single points with a core hole in r²SCAN, then LAK, then HSE06, in VASP, 3 runs (169 atoms): 2,938 to 4,966 s each on 16 vCPUs (AMD EPYC, Intel Xeon).", "LAK ground state, with core levels and field gradients, in VASP (169 atoms): 479 s on 16 vCPUs (AMD EPYC).", "HSE06 ground state, with core levels and field gradients, in VASP (169 atoms): 3,489 s on 16 vCPUs (AMD EPYC)."]}